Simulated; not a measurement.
{"title": "Selective deposition: the packing of a layer of SiMe₂Cl₂ [dichlorodimethylsilane] on bare W(110)", "series": [{"series": "Selective deposition: a layer of SiMe₂Cl₂ [dichlorodimethylsilane] on each surface", "what_changes": "the surface"}, {"series": "Selective deposition: a layer of each inhibitor on bare W(110)", "what_changes": "the inhibitor"}], "layer": "a layer of SiC₂H₆ and Cl from SiMe₂Cl₂, held by Si–W bonds", "equation": "SiMe₂Cl₂ → SiC₂H₆* + 2 Cl*", "notation": "A star marks what is bound to the surface. The bonds to the face that are named or listed are only those of each molecule's largest fragment.", "method": {"slab": "The slab was cut from the bulk crystal, with 4 atomic layers. The lowest 2 are held at the bulk's places. Its pattern was then repeated in a wider cell. For this record DFT relaxed all but the 42 held atoms of the slab's 84 (W₈₄), in a periodic cell of 12.94 by 12.94 Å at 118° (1.48 nm²) that is 22.5 Å high.", "dft": "Plane-wave PAW DFT, with a cutoff of 510 eV (around which the plane waves fade out), a 2×2 mesh of k-points shifted from Γ by 0.5 and 0.5 of a step, Gaussian smearing of 0.2 eV and a dipole correction. Each gas is one molecule in a box, at the same cutoff. Structures were converged on r²SCAN+rVV10's own forces, nearly always to 0.04 eV/Å, and to 0.1 unless a doubt says otherwise, by our optimiser, in which a learned potential only chooses the next point. Each energy is then a single point with a search for lower electronic states, magnetic ones included. The values in optB88-vdW, rev-vdW-DF2 and RPBE are such single points on r²SCAN+rVV10's structures, and not those methods' own minima or saddles. RPBE has no dispersion term, so can put a state that dispersion binds, as it does a large adsorbed molecule, far too high.", "form": "Its form is the product of a first reaction on the clean face: a reaction in which its Si–Cl bond parts. Our rule on r²SCAN+rVV10's rates picked it as the likeliest to last, of the forms that were calculated.", "search": "Molecules were added one at a time, from 405 starts in all, which the potential PET-MAD (PET-MAD-S 1.6, learned from r²SCAN without spin), with D3(BJ) added, relaxed and ranked. The molecules could change their sites, and evenly spaced starts were tried too. The best were also annealed from 450 K with a second learned potential. At each listed coverage DFT took a few steps from the best few of each search, and relaxed the lowest. A lower packing may exist."}, "known_errors": ["This method's transition states missed our check against measurements: r²SCAN+rVV10 put 18 of 19, mostly of small molecules on silicon and metals, lower against the gas than experiments do, and was off by 0.38 eV on average (76% of their mean size, or 3.7 decades in a rate at 250 °C), and rev-vdW-DF2 by 0.30 eV (59%). A second check judged r²SCAN+rVV10's mean errors by pass marks that we fixed beforehand. Its measurements are mostly of small molecules, and its desorptions mostly of weakly bound ones, near 200 K. The 55 free-energy barriers to desorption from metals were 22% off, mostly too high, which passes, but is no better than guessing one value for all (rev-vdW-DF2 was 30% off, mostly too low, and misses). Without Au and Ag r²SCAN+rVV10's error is 32%, which would miss. The 31 on bare oxides and graphite were 18% off, which passes (rev-vdW-DF2 was 29% off, and misses). The 20 prefactors of desorption were 1.5 decades off, mostly too high, which only just passes, but is no better than guessing one value for all. The 16 free-energy barriers to a first reaction on metals were 26% off, mostly too low, which misses (rev-vdW-DF2 was 26% off, mostly too low, and misses). The 14 free-energy barriers to a layer's decomposition on metals were 51% off, mostly too high, which misses, and is no better than guessing one value for all (rev-vdW-DF2 was 50% off, and misses). The worst was four times too high, in a perfect layer that left its fragments no free site, and 3 more layers gave no value. The 10 chances that a precursor reacts at a collision were 4.2 decades off, too high in 8, which misses, and is no better than guessing one value for all (rev-vdW-DF2 was 4.0 decades off, too high in 8, and misses). About half of those references are our estimates from the dose that saturates a face, whereas the calculation is for its best site. The 12 chances that H₂ or CH₄ reacts at a collision with a metal were 1.6 decades off, too high in 12, which passes (rev-vdW-DF2 was 1.0 decades off, too high in 10, and passes). The 43 full layers' densities were 27% off, which misses. On metals the outcome was right for 42 of 43 molecules that react on heating, and 18 of 27 that leave whole, which misses. Another 5 of its slowest cases hadn't ended. No rate was checked for a precursor of Mo, Ru or Hf, on a native oxide, or for any precursor on a layer.", "Of 30 random early layers that were searched again, twice as hard and from another seed, 28 (nine on conductors) were compared in r²SCAN+rVV10, as the other two had since been given another form. The full layer's count changed in 10 (36%), by one molecule in seven and by two in three, so its density is rough. At the same coverage the mean energy of adding moved by 0.05 eV on average (4% of its mean size), either way. The first molecule's moved by over 0.1 eV in five, and by 0.69 eV (32%) at most.", "Every molecule takes one form, that of the first on the clean face, and counts only if it lies about as close to the face as that. Later reactions, such as further bonds to the face or cross-links, are left out, as are the barriers to adding each molecule. The cell holds a whole number of molecules, so the density comes in steps of 0.67 per nm². A real layer has disorder and gaps that so small a cell can't show.", "Energies are electronic ones, extrapolated to no smearing, with no zero-point, thermal or entropy terms and no spin–orbit coupling. They hold for this slab and coverage, and the slab's size wasn't varied for this case.", "These are calculated steps on ideal slabs, and no forecast of whether or where a film grows, even where the methods agree. A rule that we built on such steps called 22 of 50 published cases of selective deposition rightly (44%), where always saying “no selectivity” gets 25."], "doubts": ["Some of these results are doubtful; see the notes after them."], "coverages": {"about": "An energy of adding is the equation's, for each molecule that was added since the row before, and is negative where that is favourable. Heights are those of each molecule's top atom above the clean face's four highest heavy atoms. The hidden share and the widest opening (a circle's diameter) are of the molecules' van der Waals spheres, seen from straight above. The spacing is the mean distance to the nearest molecule's foot. Charges are Bader's, for each molecule's largest fragment. All but the energies are r²SCAN+rVV10's.", "in_order": [{"molecules": 0, "per_nm2": 0.0, "dipole_e_Å": 0.07, "work_function_eV": 4.96}, {"molecules": 1, "per_nm2": 0.7, "energy_of_adding_eV": {"r²SCAN+rVV10": -3.56, "rev-vdW-DF2": -3.16, "optB88-vdW": -3.0, "RPBE": -1.52}, "bonds_to_the_face": {"Si–W": {"for_each_molecule": 4.0, "mean_Å": 2.72}, "C–W": {"for_each_molecule": 1.0, "mean_Å": 2.58}}, "heights_Å": [4.1], "spacing_Å": 12.9, "hidden_share": 0.3, "widest_opening_Å": 6.2, "charge_e": -0.2, "dipole_e_Å": 0.5, "work_function_eV": 4.43}, {"molecules": 2, "per_nm2": 1.3, "bonds_to_the_face": {"Si–W": {"for_each_molecule": 3.0, "mean_Å": 2.6}, "C–W": {"for_each_molecule": 1.0, "mean_Å": 2.67}}, "heights_Å": [4.4, 4.4], "spacing_Å": 3.8, "hidden_share": 0.58, "widest_opening_Å": 4.3, "charge_e": -0.2, "dipole_e_Å": 0.83, "work_function_eV": 4.03}, {"molecules": 3, "per_nm2": 2.0, "is": "the full layer", "bonds_to_the_face": {"Si–W": {"for_each_molecule": 3.0, "mean_Å": 2.66}, "C–W": {"for_each_molecule": 0.3, "mean_Å": 2.61}}, "heights_Å": [4.5, 4.5, 4.5], "spacing_Å": 3.1, "hidden_share": 0.83, "widest_opening_Å": 2.4, "charge_e": -0.17, "dipole_e_Å": 0.85, "work_function_eV": 4.0}, {"molecules": 4, "per_nm2": 2.7, "is": "one more than the full layer", "bonds_to_the_face": {"Si–W": {"for_each_molecule": 3.8, "mean_Å": 2.7}, "C–W": {"for_each_molecule": 0.5, "mean_Å": 2.62}}, "heights_Å": [4.3, 4.3, 4.3, 4.4], "spacing_Å": 5.0, "hidden_share": 0.98, "widest_opening_Å": 0.4, "charge_e": -0.2, "dipole_e_Å": 1.12, "work_function_eV": 3.7}]}, "full_layer": {"criterion": "By our own criterion the layer is full once further molecules would each gain over 0.7 eV less than the first, on average. That is, roughly and within bounds of our own, how much more weakly a molecule could bind and still be taken up and stay at 200 °C.", "molecules": 3, "per_nm2": 2.0, "count_by_each_method_among_the_listed_coverages": {"r²SCAN+rVV10": 3, "rev-vdW-DF2": 3, "optB88-vdW": 3, "RPBE": 2}}, "values": [{"quantity": "the energy of adding the first molecule", "eV": {"r²SCAN+rVV10": -3.56, "rev-vdW-DF2": -3.16, "optB88-vdW": -3.0, "RPBE": -1.52}, "agreement": "The slab's 3 methods with dispersion agree on the sign, and span 0.56 eV, or 16% of r²SCAN+rVV10's value. RPBE, without dispersion, has the same sign as r²SCAN+rVV10."}, {"quantity": "the mean energy of adding a molecule, up to the full layer", "eV": {"r²SCAN+rVV10": -3.46, "rev-vdW-DF2": -3.09, "optB88-vdW": -2.98, "RPBE": -1.24}, "agreement": "The slab's 3 methods with dispersion agree on the sign, and span 0.48 eV, or 14% of r²SCAN+rVV10's value. RPBE, without dispersion, has the same sign as r²SCAN+rVV10."}], "notes": ["On a 3×3 mesh of k-points, r²SCAN+rVV10 moves the first molecule's energy by -0.14 eV (4%).", "On a 3×3 mesh of k-points, r²SCAN+rVV10 moves the full layer's mean energy by -0.03 eV (1%).", "optB88-vdW's values are less sure, since the program warned of the cell with 2 molecules, the cell with 3 molecules, the cell with 4 molecules and the layer with a hole (density in vacuum).", "rev-vdW-DF2's values are less sure, since the program warned of the cell with 2 molecules, the cell with 3 molecules, the cell with 4 molecules and the layer with a hole (density in vacuum).", "RPBE's values are less sure, since the program warned of the cell with 2 molecules, the cell with 3 molecules, the cell with 4 molecules and the layer with a hole (density in vacuum)."], "structure": {"about": "The full layer as r²SCAN+rVV10 relaxed it, in Å, without the hydrogens on carbon. The vacuum lies along +z.", "cell_in_the_plane": [[12.94, 0.0], [-5.99, 11.47]], "molecules": ["Si -4.46 4.66 14.64; C -3.45 4.20 16.18; C -5.52 6.13 15.28; Cl -1.03 1.70 14.62; Cl 0.47 6.40 14.70", "Si 6.47 2.36 14.85; C 7.42 0.88 15.59; C 6.00 3.25 16.47; Cl 0.17 9.55 14.54; Cl -3.17 8.53 14.80", "Si 3.52 2.10 14.71; C 2.57 3.59 15.43; C 3.37 0.85 16.12; Cl 4.01 6.40 14.62; Cl 6.19 10.01 14.60"], "atoms_of_the_face_that_they_are_bonded_to": "W 2.32 3.71 12.71; W 2.13 6.52 12.71; W -0.59 8.15 12.62; W -0.76 10.93 12.64; W 5.05 2.19 12.71; W 4.79 4.90 12.63; W 4.61 7.66 12.61; W 1.96 9.37 12.66; W 7.77 0.63 12.68; W 7.53 3.31 12.72; W 7.29 6.05 12.67; W 4.38 10.31 12.67; W 10.22 1.63 12.64; W 10.07 4.43 12.62; W -3.10 7.10 12.70; W 7.07 8.75 12.58; W 0.01 0.03 12.72; W -0.19 2.80 12.61; W -0.40 5.40 12.66; W -3.27 9.84 12.66; W 2.49 1.02 12.61"}, "notes_on_the_results": {"doubts": ["The program warned of the cell with 2 molecules (density in vacuum).", "The program warned of the cell with 3 molecules (density in vacuum).", "The program warned of the cell with 4 molecules (density in vacuum).", "The program warned of the layer with a hole (density in vacuum)."]}, "run_times": ["search for a layer's packing with the learned potential PET-MAD and D3(BJ), 4 runs (95 to 128 atoms): 220 to 463 s each on 32 vCPUs (AMD EPYC).", "r²SCAN+rVV10 relaxation, with the learned potential PET-MAD choosing the steps, 3 runs (84 to 106 atoms): 91 to 315 s each on 16 vCPUs (AMD EPYC).", "r²SCAN+rVV10 single point, with a search for lower electronic states, 10 runs (84 to 128 atoms): 572 to 2,433 s each on 16 vCPUs (AMD EPYC, Intel Xeon).", "anneals by molecular dynamics, and relaxations with a learned potential, and not DFT, 4 runs (95 to 128 atoms): 138 to 165 s each on one shared H100.", "r²SCAN+rVV10 start of a relaxation, with the learned potential PET-MAD choosing the steps, 20 runs (95 to 128 atoms): 101 to 619 s each on 16 vCPUs (AMD EPYC, Intel Xeon).", "r²SCAN+rVV10 relaxation of a molecule in the DFT code, with the learned potential PET-MAD choosing the steps (11 atoms): 42 s on 8 vCPUs (Intel Xeon).", "r²SCAN+rVV10 single point of a molecule in the DFT code, with a search for lower electronic states (11 atoms): 67 s on 8 vCPUs (Intel Xeon).", "search for a layer's weakest molecule with the learned potential PET-MAD and D3(BJ) (117 atoms): 42 s on 16 vCPUs (AMD EPYC).", "rev-vdW-DF2 single point, with a search for lower electronic states, 6 runs (84 to 128 atoms): 287 to 897 s each on 16 vCPUs (AMD EPYC, Intel Xeon).", "optB88-vdW single point, with a search for lower electronic states, 6 runs (84 to 128 atoms): 298 to 455 s each on 16 vCPUs (AMD EPYC, Intel Xeon).", "RPBE single point, with a search for lower electronic states, 6 runs (84 to 128 atoms): 276 to 1,088 s each on 16 vCPUs (AMD EPYC, Intel Xeon).", "rev-vdW-DF2 single point of a molecule in the DFT code, with a search for lower electronic states (11 atoms): 18 s on 8 vCPUs (AMD EPYC).", "optB88-vdW single point of a molecule in the DFT code, with a search for lower electronic states (11 atoms): 17 s on 8 vCPUs (AMD EPYC).", "RPBE single point of a molecule in the DFT code, with a search for lower electronic states (11 atoms): 18 s on 8 vCPUs (Intel Xeon)."]}